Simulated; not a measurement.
{"formula": "Hf2Fe2Si2C", "space_group": "C2/m", "property": "plasma frequency and Fermi velocity", "method": {"name": "r²SCAN", "program": "The DFT code and BoltzTraP2 26.3.1", "known_error": "In our tests on 28 metals, its plasma frequencies missed the measured ones by 13% in the median and were mostly too high, most of all in the magnets Fe and FeSn, at 1.7 and 2.6 times the measured."}, "notes": ["BoltzTraP2 interpolated the bands from 2350 irreducible k-points. The sums over the Fermi surface are at 300 K, without spin–orbit coupling. The plasma frequency is Drude's, unscreened. All electrons are taken to have one mean free path λ, which isn't calculated. Correlations that make electrons heavier are left out.", "These are the figures of the magnetic order that is given, and can change much with that order.", "The remaining notes are on the crystal's structure and ground state.", "r²SCAN puts the magnetic metals Cr, Fe and Co too low in energy beside many of their compounds, so one that has been made can seem unstable, most of all where that element is among its competing phases."], "caution": "The crystal's structure or ground state is in some doubt; see the notes after the results.", "structure": {"cell": {"a": 10.012, "b": 3.678, "c": 6.372, "beta": 127.84}, "sites": [["Hf", "4i", 0.4378, 0, 0.7055], ["Fe", "4i", 0.2062, 0, 0.0974], ["Si", "4i", 0.1515, 0, 0.6897], ["C", "2a", 0, 0, 0]], "relaxed_in": "r²SCAN", "starting_structure": "a calculated one from the Alexandria database"}, "values": {"plasma_frequency_eV": 2.61, "rms_fermi_velocity_1e5_m_per_s": 3.24, "resistivity_times_mean_free_path_1e-16_ohm_m2": 25.2, "lowest_plasma_frequency_eV": 2.23, "highest_plasma_frequency_eV": 3.22, "resistivity_times_mean_free_path_along_best_axis_1e-16_ohm_m2": 18.3, "resistivity_times_mean_free_path_along_worst_axis_1e-16_ohm_m2": 31.2}, "ground_state": {"method": "r²SCAN", "program": "dft", "energy_above_hull_meV_per_atom": 127, "magnetic_order": "antiferromagnetic"}, "notes_on_the_results": {"notes": ["The plasma frequency is 3.22 eV normal to the bc plane, 2.27 along c and 2.23 along b, with a root mean square of 2.61. On their own k-mesh, these sums have 0.33 states per eV and atom at the Fermi level.", "The resistivity times λ is 18.3 × 10⁻¹⁶ Ω m² at 7° from the normal to the bc plane, 30.8 at 7° from c and 31.2 along b, with a harmonic mean of 25.2.", "The remaining notes are on the crystal's structure and ground state.", "DFT often gives a metal weak moments that the real one lacks, so this one's may not be real."]}, "run_times": {"this_property": ["r²SCAN single point with band energies, 11 runs (14 atoms, 576 k-points, spin-polarised): from 27 s (bands at 132 k-points) to 1.9 min (bands at 587 k-points) on 16 vCPUs, summing to 12 min.", "BoltzTraP2, band interpolation and Boltzmann transport, 4 runs (14 atoms, 12 bands): from 5 s (132 irreducible k-points) to 37 s (2,350 irreducible k-points) on 4 vCPUs (AMD EPYC), summing to 57 s.", "Together these used 3.4 vCPU-hours."]}}